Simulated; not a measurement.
{"formula": "Ti3Cu3O", "space_group": "Fd-3m", "property": "relaxed structure and formation energy", "method": {"name": "r²SCAN", "program": "dft", "known_error": "On alloys and other crystals with few anions or none in our tests, it missed measured formation enthalpies by 0.05 eV per atom and volumes by 1.5% on average."}, "notes": ["A learned potential took the relaxation's first steps, and DFT finished it. No distortion of lower symmetry was looked for, except any that an order of spins or orbitals brings, so the crystal may be unstable against one.", "The hull is built from a list of measured and predicted phases of these elements, in the same method. Most of those were relaxed by a learned potential and then loosely by DFT, which in a few left the potential's cell as it was.", "In our tests the cohesive energies of 22 transition metals missed by 0.4 eV per atom on average, and a compound carries its elements' errors in proportion.", "The states at the Fermi level are averaged over about 0.1 eV.", "A label such as Cu1 counts that element's sites, in the structure's order.", "The formation energy is relative to ω-Ti (lower in r²SCAN than its usual form), fcc Cu and O₂ molecules.", "Our list of phases has no other structure of this formula, so none was compared.", "r²SCAN binds monovalent Cu in oxides too weakly against divalent Cu and the metal, by about 0.1 eV for each Cu atom in our test against measurement. So it makes Cu₂O unstable against CuO and Cu, though the real one is stable."], "caution": "Some of these results are doubtful; see the notes after them.", "structure": {"origin_choice": 2, "cell": {"a": 11.166}, "sites": [["Ti", "48f", 0.439, 0.125, 0.125], ["Cu", "16c", 0, 0, 0], ["Cu", "32e", 0.2087, 0.2087, 0.2087], ["O", "16d", 0.5, 0.5, 0.5]], "relaxed_in": "r²SCAN", "before_relaxation": {"source": "a measured one from the Crystallography Open Database", "space_group": "Fd-3m", "origin_choice": 2, "cell": {"a": 11.24}, "sites": [["Ti", "48f", 0.44, 0.125, 0.125], ["Cu", "16c", 0, 0, 0], ["Cu", "32e", 0.21, 0.21, 0.21], ["O", "16d", 0.5, 0.5, 0.5]]}}, "values": {"formation_energy_eV_per_atom": -0.913, "energy_above_hull_meV_per_atom": 5, "cohesive_energy_eV_per_atom": 4.99, "band_gap_eV": 0.0, "states_at_fermi_level_per_eV_per_atom": 0.61, "unenhanced_sommerfeld_coefficient_mJ_per_K2_per_mol_of_atoms": 1.45, "density_g_per_cm3": 6.68, "volume_Å3_per_atom": 12.43, "magnetic_order": "ferromagnetic", "kind_of_order_is_decided_in_this_method": true, "net_moment_μB_per_formula_unit": 1.3, "dimensions_of_bonding": 3, "is_polar": false, "nearest_neighbours_Å": {"Ti–O": 2.09, "Cu–Cu": 2.42}, "neighbours": {"Ti": "2 O at 2.09 Å (142° apart), 6 Cu (2 at 2.64 and 4 at 2.89 Å) and 8 Ti (4 at 2.94 and 4 at 2.97 Å)", "Cu1": "6 Cu at 2.42 Å and 6 Ti at 2.89 Å [icosahedron]", "Cu2": "6 Cu (3 at 2.42 and 3 at 2.64 Å) and 6 Ti (3 at 2.64 and 3 at 2.89 Å)", "O": "6 Ti at 2.09 Å [OTi₆ octahedron]"}, "lowest_mixture_of_other_formulas": [{"formula": "Ti4Cu2O", "space_group": "Fd-3m", "share_of_atoms": 0.5, "formation_energy_eV_per_atom": -0.97, "structure_is_from": "the Materials Project"}, {"formula": "TiCu4", "space_group": "Pnma", "share_of_atoms": 0.357, "formation_energy_eV_per_atom": -0.091, "structure_is_from": "the Materials Project"}, {"formula": "TiO", "space_group": "P-62m", "share_of_atoms": 0.143, "formation_energy_eV_per_atom": -2.804, "structure_is_from": "the Materials Project"}], "energy_above_that_mixture_meV_per_atom": 5}, "measured": ["Measured at an unlisted temperature: a = 11.240 Å (Nature (London) 168, 558, 1951; COD 1541461). The relaxed volume is 2.0% smaller. In the measured cell, the relaxed fractional coordinates put every atom within 0.03 Å of its measured place.", "Measured: volume 12.68 Å³/atom (diffraction)."], "notes_on_the_results": {"notes": ["The relaxed crystal is itself among the listed phases, one from the Materials Project, and the Materials Project or the COD lists a sample in its space group.", "DFT often gives a metal weak moments that the real one lacks, so this one's may not be real."]}, "run_times": {"relaxation_and_ground_state": ["The learned potential PET-MAD, first guess at the structure, which DFT may not use (28 atoms): 8 s on 4 vCPUs (AMD EPYC).", "r²SCAN single point, 2 runs (28 atoms): 25 s (5×5×5 k-mesh, light settings) and 63 s (3×3×3 k-mesh, spin-polarised) on 4 vCPUs (Intel Xeon).", "r²SCAN single point, 12 runs (spin-polarised): from 35 s (28 atoms, 128 k-points, light settings) to 37 min (112 atoms, 32 k-points, light settings) on 16 vCPUs, summing to 71 min.", "r²SCAN relaxation, 4 runs (spin-polarised): from 1.9 min (28 atoms, 5×5×5 k-mesh, 5 steps) to 27 min (56 atoms, 64 k-points, 5 steps) on 16 vCPUs, summing to 57 min.", "r²SCAN single point with band energies (28 atoms, 432 k-points, bands at 47 k-points, spin-polarised): 42 s on 16 vCPUs (AMD EPYC).", "Together these used 34 vCPU-hours."]}}